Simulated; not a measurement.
{"formula": "BaPb2Se3", "space_group": "Immm", "property": "band gap", "method": {"name": "HSE06, without phonons or spin–orbit coupling, but for the values that name the coupling", "program": "dft", "known_error": "In our tests on 56 compounds of Tl, Pb or Bi, HSE06 without spin–orbit coupling missed the measured gap by 0.5 eV on average, and was usually too wide."}, "notes": ["HSE06's band edges were sought on its k-mesh, at points where the ground state's bands lie at or near their edges, and where its own levels pointed to a narrower gap. So a place that symmetry doesn't fix is usually taken from those bands, and is only rough.", "The change that spin–orbit coupling makes to the gap is from HSE06 made self-consistent with it.", "In our tests on 16 gaps under 4 eV, HSE06 with the coupling was 0.2 eV narrower than measured on average, and it can be 1 eV narrower in an ionic crystal.", "Coordinates of k are in the reciprocal axes of the conventional cell."], "values": {"band_gap_eV": 1.95, "gap_type": "indirect", "valence_top_at": "near k = (0, 0.57, 0)", "conduction_bottom_at": "zone-boundary point k = (0.5, 0.5, 0)", "least_direct_gap_eV": 2.05, "least_direct_gap_at": "near k = (0, 0.58, 0.06)", "band_gap_with_spin_orbit_eV": 1.24, "gap_type_with_spin_orbit": "direct, or nearly so", "least_direct_gap_with_spin_orbit_eV": 1.24}, "structure": {"cell": {"a": 4.444, "b": 6.312, "c": 13.39}, "sites": [["Ba", "2a", 0, 0, 0], ["Pb", "4i", 0, 0, 0.3337], ["Se", "2d", 0.5, 0, 0.5], ["Se", "4j", 0.5, 0, 0.1764]], "relaxed_in": "r²SCAN+rVV10", "starting_structure": "a calculated one from the Alexandria database"}, "ground_state": {"method": "r²SCAN+rVV10", "program": "dft", "energy_above_hull_meV_per_atom": 17, "band_gap_eV": 1.71, "band_gap_with_spin_orbit_eV": 1.02, "magnetic_order": "none"}, "run_times": {"this_property": ["HSE06 single point with band energies, 2 runs (6 atoms): 7 s (32 k-points, bands at 3 k-points) and 24 s (48 k-points, bands at 6 k-points) on 16 vCPUs (AMD EPYC).", "HSE06+SOC single point with band energies (6 atoms, 32 k-points, bands at 3 k-points): 41 s on 16 vCPUs (AMD EPYC).", "Together these used 19 vCPU-minutes."]}}